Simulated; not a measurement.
{"formula": "NbPd14Sb", "space_group": "P4/mmm", "property": "electric field gradients and quadrupole couplings", "method": {"name": "r²SCAN", "program": "our DFT code", "known_error": "In our tests on 74 crystals, 83 quadrupole couplings of various elements lay typically 10% from the measured ones, and within 25% four times in five, though small ones can be far off."}, "notes": ["The gradients are for atoms at rest. Vzz is the tensor's principal value of largest size. A coupling is the size of eQVzz/h, for the isotope's tabulated quadrupole moment Q (Stone, IAEA, INDC(NDS)-0833, 2021). A site's number counts its element's sites in the structure's order.", "Spin–orbit coupling is left out, which can move the gradients at and beside Sb. In our tests it moved some heavy elements' by next to nothing, and Bi's in Bi₂Se₃ by over half."], "caution": "Some of these results are doubtful; see the notes after them.", "values": {"sites": {"Nb": {"Vzz_1e21_V_per_m2": -3.55, "asymmetry": 0.0, "isotope": "93Nb", "quadrupole_coupling_size_MHz": 27.5, "highest_NQR_line_MHz": 4.58}, "Pd1": {"Vzz_1e21_V_per_m2": -1.25, "asymmetry": 0.0, "isotope": "105Pd", "quadrupole_coupling_size_MHz": 20.0, "highest_NQR_line_MHz": 6.0}, "Pd2": {"Vzz_1e21_V_per_m2": -3.81, "asymmetry": 0.0, "isotope": "105Pd", "quadrupole_coupling_size_MHz": 60.8, "highest_NQR_line_MHz": 18.2}, "Pd3": {"Vzz_1e21_V_per_m2": 1.14, "asymmetry": 0.12, "isotope": "105Pd", "quadrupole_coupling_size_MHz": 18.2, "highest_NQR_line_MHz": 5.46}, "Pd4": {"Vzz_1e21_V_per_m2": -9.01, "asymmetry": 0.67, "isotope": "105Pd", "quadrupole_coupling_size_MHz": 144, "highest_NQR_line_MHz": 40.2}, "Pd5": {"Vzz_1e21_V_per_m2": -5.23, "asymmetry": 0.8, "isotope": "105Pd", "quadrupole_coupling_size_MHz": 83.5, "highest_NQR_line_MHz": 22.8}, "Sb": {"Vzz_1e21_V_per_m2": -4.79, "asymmetry": 0.0, "Vzz_axis": "along c", "isotope": "121Sb", "quadrupole_coupling_size_MHz": 62.9, "highest_NQR_line_MHz": 18.9}}}, "structure": {"cell": {"a": 5.62, "c": 7.759}, "sites": [["Nb", "1a", 0, 0, 0], ["Pd", "1b", 0, 0, 0.5], ["Pd", "1d", 0.5, 0.5, 0.5], ["Pd", "2e", 0, 0.5, 0.5], ["Pd", "2f", 0, 0.5, 0], ["Pd", "8r", 0.247, 0.247, 0.2462], ["Sb", "1c", 0.5, 0.5, 0]], "relaxed_in": "r²SCAN", "starting_structure": "a calculated one from the Alexandria database"}, "ground_state": {"method": "r²SCAN", "program": "our DFT code", "energy_above_hull_meV_per_atom": 51, "magnetic_order": "none"}, "notes_on_the_results": {"notes": ["By Löwdin's projections, Sb's p orbital along the axis of Vzz holds 1.07 electrons, and the two across it 1.04 each on average. These counts move charge from anions to cations, so they compare only between sites with like neighbours, and to about 0.03 electron. In our tests an imbalance of under 0.2 electron followed the gradient poorly.", "The gradient at Pd1, Pd2, Pd3, Pd4 and Pd5 is what is left of large parts that cancel. In our repeats of gradients over 0.3 × 10²¹ V/m² that passed our other checks, our DFT code's and VASP's sizes differed by over a quarter at 3 of 36 sites of Pd and 12 of 55 of Pt.", "At Nb, Pd1, Pd2, Pd3, Pd4 and Pd5, a coarser mesh of k-points may change the gradient by up to a quarter, or by 0.04 × 10²¹ V/m² where it is small.", "Where the asymmetry is near 1, Vzz's sign and axis say little."]}, "run_times": {"this_property": ["Our DFT code, r²SCAN single point with electric field gradients (16 atoms, 768 k-points): 30 s on 16 vCPUs (Intel Xeon).", "Our DFT code, r²SCAN single point with electric field gradients (16 atoms, 392 k-points): 39 s on 4 vCPUs (Intel Xeon).", "Our DFT code, r²SCAN single point (16 atoms, 864 k-points): 45 s on 16 vCPUs (Intel Xeon).", "Together these used 23 vCPU-minutes."]}}